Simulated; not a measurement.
{"property": "capture of carriers at a defect's level", "host": "α-quartz SiO₂", "formula": "SiO2", "space_group": "P3_221", "defect": "Pd on a site of Si", "symbol": "Pd_Si", "level": "(0/-1)", "method": "Every value is calculated by DFT, and not measured, in our plane-wave PAW DFT code. Each is under its method's name: the screened hybrid HSE06; DD-r²SCAN, which is r²SCAN with a share of 1/ε∞ = 0.417 of unscreened exact exchange; the middle-range hybrid HISS; or plain r²SCAN, whose gap is too narrow. The cell has 144 sites, on r²SCAN's lattice, with one mean-value k-point and smooth cutoffs centred on 510 eV (HSE06 and HISS) and 540 eV (DD-r²SCAN and r²SCAN). Each charge's start came from a search of many sites, shapes and spins in r²SCAN and HSE06. HSE06 relaxed those starts. To find two states that a downhill path joins, one charge's structure is then given the other charge and relaxed. Each method relaxed both states at those spins, and followed each along the line through the minima, with closed shells kept unpolarised. Lower electronic states were searched for at both minima's structures, and not at the other points. The points take a looser SCF tolerance than the default, which moved a test's energy by under 0.2 meV. Where the carrier leaves its orbital on the defect, the difference of the two curves is extended as a straight line. Levels have Kumagai and Oba's correction (Phys. Rev. B 89, 195205), and count from that method's own band edges. The ions beyond the cell are added, as a second vibration that a point charge displaces, to the relaxation energies, Huang–Rhys factors, light, barriers and cross-sections. Cross-sections follow Alkauskas, Yan and Van de Walle (Phys. Rev. B 90, 075202), on each method's anharmonic curves. All take HSE06's electron–phonon coupling with the bands within 26 meV of the edge, uncorrected for the cell's charge, and a point charge's Sommerfeld factor at HSE06's harmonic mean mass. That analysis is by our own code. There is no spin–orbit coupling, dispersion term, vibrational entropy or narrowing of the gap by vibrations.", "lab_check": {"result": "This kind missed most of the marks that were set before it was compared with measurements. Only its levels passed. The figures are HSE06's, mostly for Si, Ge and GaN, and no gate oxide or silicon nitride was checked.", "levels": "Passed in HSE06 and DD-r²SCAN, and missed in the other two. 55 of 57 were found, and missed by 0.13 eV on average (10% of the gap), and by up to 0.67. DD-r²SCAN's missed by 0.13, HISS's by 0.18 and r²SCAN's by 0.28. Differences within a host missed by 0.14 eV, which is 90% of their mean size, though those over 0.2 eV had the right sign in 93% of pairs. The only three in oxides (Ga₂O₃ and ZnO) were all about 0.4 eV too shallow (34 to 71% of their depth). HSE06's gaps of GaN and AlN are 8% too narrow, and the other hybrids' 5 to 16% too wide. Oxides' gaps may be further off.", "relaxation_energies": "Missed. 20 were too large by 0.17 eV on average (53% of the measured mean), as an offset and not a factor, and the other hybrids' were larger still. In GaN about 0.07 eV of that comes from how the measured ones are defined. Changes within a host were good to 28%, and those over 0.1 eV had the right sign in 96% of pairs. Ten phonon energies were 37% too low, largely as they leave out the ions beyond the cell.", "light": "Missed. All 16 energies were too low, by 0.45 eV on average (17%; DD-r²SCAN's missed by 12% and HISS's by 11%) and by up to 1.3 in ZnO, though changes over 0.2 eV within a host all had the right sign. Ten widths in GaN were within 11% on average, but their order was unreliable.", "cross_sections": "Missed badly. 30 of 44 got a value. The 16 that release under three times their relaxation energy were off by a median factor of 10, and by up to 10⁵. The other 14 were off by a median factor of about 6,000, and by up to 10¹⁰ or more, nearly all too low, as were all 7 at attractive centres.", "barriers": "Missed. The cross-sections' own had a value for only 11, which missed by 0.02 eV on average, or as much as their size. Of the 16 classical barriers on the curves, 8 were under 0.1 eV, and the rest were 0.12 to 2.3 eV. So a high barrier or a small cross-section here doesn't show that the real capture is slow."}, "known_error": "A random sample, of 69 levels of 25 defects, was repeated in HSE06 in a cell about twice as large, at one k-point. In gaps over 2 eV the levels moved by 0.3% of the gap on average, the relaxation energies by 1.5% of their mean and the barriers by 5% of theirs. In narrower gaps those were 1.3%, 7% and 27%, the last mostly in a few cases. Cross-sections typically moved under twofold, but at worst by over 10⁵ (in Ge). By the later, fuller set of those repeats, about one in nine distances between the minima, and one in seven Huang–Rhys factors, moved by 10% or more. Searching 26 crossings in all coordinates changed their barriers by about 20% of their mean, and lowered 5 by over 0.1 eV. In a small cell, VASP's HSE06 repeated 172 sums of the two relaxation energies to 0.3% of their mean in the wider gaps, and to 0.5% in the narrower. In one more it ended in another electronic state, and was 55% higher. A barrier that rests on an extended curve is rough. Searching 47 defects again, with three times the random moves, found a state that was over 0.1 eV lower at 5 of their 154 stable charges (3%), all in oxides.", "definitions": "Q is the mass-weighted distance along the straight line from the higher charge's minimum (x = 0) to the lower's (x = 1). A charge's relaxation energy is its energy at the other's structure above its own minimum. Its phonon energy is from the cell's curvature along Q about that minimum, and its Huang–Rhys factor counts the phonons in its relaxation. A barrier on the curves is the least classical energy at which the two states meet, with the carrier at its band's edge. Tunnelling or a crossing off the line can make a real activation energy far lower, and a repulsive centre's field adds to it. Marcus's is (released − λ)²/4λ, for the mean relaxation energy λ, where the two are within twofold. A capture is inverted if it releases more than the final charge's relaxation energy. Light's energies are vertical ones, between the level and that band's edge. They're given where they lie in the gap and both charges keep the carrier on the defect, and don't show that it glows. A width is at half height, for a Gaussian. It takes one vibration along the line for all those in the cell, and so is narrower than they would give wherever soft and stiff ones both take part. A cross-section is for direct capture by many phonons alone, into one final structure, and is the coefficient over √(3kT/m), with the density-of-states mass. It leaves out capture through excited or hydrogen-like states, other vibrations, Auger capture and light, so a real one can be far larger. The carrier is taken to be in its band, though many oxides trap holes by themselves. A host's atom between the sites, with an empty site beside it, has sometimes just swung aside by about 1 Å, with its bonds whole. A small v is a vacancy.", "notes_with_values_in_HSE06_unless_they_name_another_method": ["Some of these results are doubtful; see the notes after them."], "band_gap_eV": {"HSE06": 7.82, "DD-r²SCAN": 10.58, "HISS": 8.97, "r²SCAN": 6.61}, "level_above_valence_band_eV": {"HSE06": 2.92, "DD-r²SCAN": 4.25, "HISS": 3.28, "r²SCAN": 2.38}, "distance_between_the_minima_u½Å": {"HSE06": 3.5, "DD-r²SCAN": 3.71, "HISS": 3.6, "r²SCAN": 3.43}, "longest_move_of_an_atom_Å": {"HSE06": 0.33, "DD-r²SCAN": 0.31, "HISS": 0.32, "r²SCAN": 0.36}, "part_of_each_relaxation_energy_from_ions_beyond_the_cell_eV": 0.33, "states": [{"charge": 0, "net_spin_μB": 2, "structure_in_HSE06": "One Pd lies on a 4-fold site of Si, with 4 O at 1.89 to 1.90 Å.", "relaxation_energy_eV": {"HSE06": 1.09, "DD-r²SCAN": 1.2, "HISS": 1.17, "r²SCAN": 1.0}, "phonon_energy_meV": {"HSE06": 22, "DD-r²SCAN": 21, "HISS": 22, "r²SCAN": 21}, "Huang_Rhys_factor": {"HSE06": 38.0, "DD-r²SCAN": 43.0, "HISS": 41.0, "r²SCAN": 35.0}}, {"charge": -1, "net_spin_μB": 1, "structure_in_HSE06": "One Pd lies on a 4-fold site of Si, with 4 O at 1.94 to 1.96 Å.", "relaxation_energy_eV": {"HSE06": 1.16, "DD-r²SCAN": 1.25, "HISS": 1.22, "r²SCAN": 1.09}, "phonon_energy_meV": {"HSE06": 26, "DD-r²SCAN": 26, "HISS": 26, "r²SCAN": 25}, "Huang_Rhys_factor": {"HSE06": 35.0, "DD-r²SCAN": 38.0, "HISS": 37.0, "r²SCAN": 32.0}}], "electron_capture": {"reaction": "Pd_Si(0) + e⁻ → Pd_Si(-1)", "centre": "neutral", "energy_released_eV": {"HSE06": 4.9, "DD-r²SCAN": 6.33, "HISS": 5.69, "r²SCAN": 4.23}, "barrier_rests_on_an_extended_curve_in": "HSE06, DD-r²SCAN, HISS and r²SCAN", "barrier_on_the_curves_eV": {"HSE06": "over 2.5", "DD-r²SCAN": "over 2.5", "HISS": "over 2.5"}, "Marcus's_barrier_eV": {"HSE06": "over 2.5", "DD-r²SCAN": "over 2.5", "HISS": "over 2.5", "r²SCAN": 2.42}, "emitted_light_eV": {"HSE06": 3.74, "DD-r²SCAN": 5.08, "HISS": 4.47, "r²SCAN": 3.14}, "its_width_at_0_K_eV": {"HSE06": 0.57, "DD-r²SCAN": 0.58, "HISS": 0.58, "r²SCAN": 0.56}, "absorbed_light_that_frees_the_carrier_eV": {"HSE06": 5.99, "DD-r²SCAN": 7.53, "HISS": 6.86, "r²SCAN": 5.23}, "doubts_on_the_cross_section": "In HSE06 the capture releases over three times its relaxation energy, where one vibration gives far too little, and other routes usually take over.", "direct_multiphonon_cross_section_at_300_K_cm²": {"HSE06": "under 1e-24", "DD-r²SCAN": "under 1e-24", "HISS": "under 1e-24", "r²SCAN": "under 1e-24"}, "in_HSE06": {"coupling_eV_per_u½Å": 0.017, "coupling_taken_at": "Pd_Si(-1)", "Sommerfeld_factor_at_300_K": 1.0}}, "hole_capture": {"reaction": "Pd_Si(-1) + h⁺ → Pd_Si(0)", "centre": "attractive", "energy_released_eV": {"HSE06": 2.92, "DD-r²SCAN": 4.25, "HISS": 3.28, "r²SCAN": 2.38}, "barrier_rests_on_an_extended_curve_in": "HSE06, DD-r²SCAN, HISS and r²SCAN", "Marcus's_barrier_eV": {"HSE06": 0.72, "DD-r²SCAN": 1.88, "HISS": 0.91, "r²SCAN": 0.43}, "emitted_light_eV": {"HSE06": 1.83, "DD-r²SCAN": 3.05, "HISS": 2.12, "r²SCAN": 1.37}, "its_width_at_0_K_eV": {"HSE06": 0.56, "DD-r²SCAN": 0.58, "HISS": 0.58, "r²SCAN": 0.55}, "absorbed_light_that_frees_the_carrier_eV": {"HSE06": 4.08, "DD-r²SCAN": 5.5, "HISS": 4.5, "r²SCAN": 3.46}, "doubts_on_the_cross_section": "An attractive centre often captures much faster through its hydrogen-like states.", "direct_multiphonon_cross_section_at_300_K_cm²": {"HSE06": 8.4e-21, "DD-r²SCAN": "under 1e-24", "HISS": 2.2e-22, "r²SCAN": 9.1e-19}, "in_HSE06": {"coupling_eV_per_u½Å": 0.0079, "coupling_taken_at": "Pd_Si(-1)", "Sommerfeld_factor_at_300_K": 63.0, "coefficient_at_300_K_cm³_per_s": 4.8e-14, "cross_section_cm²": {"150 K": 2.4e-21, "450 K": 3.7e-20}, "its_activation_energy_near_300_K_eV": 0.08}}, "agreement_between_methods": {"the_level_lies": {"in the gap's lower half": "HSE06, DD-r²SCAN, HISS and r²SCAN"}, "the_lower_barrier_on_the_curves_is": {"the hole's": "HSE06, HISS and r²SCAN", "neither, within 0.05 eV or both too high": "DD-r²SCAN"}, "the_electron's_capture_is": {"inverted": "HSE06, DD-r²SCAN, HISS and r²SCAN"}, "the_hole's_capture_is": {"inverted": "HSE06, DD-r²SCAN, HISS and r²SCAN"}, "range_of_λ_among_the_hybrids_as_percent_of_its_mean": 8}, "atoms_in_HSE06": {"orbital_that_takes_the_carrier": "By Löwdin's projections at x = 0.5 and one k-point, which can make like atoms differ, it has 42% on Pd1 (mostly d), 25% on O3 (mostly p), 21% on O1 (mostly p) and 5% on O2 (mostly p), and 0% on the half of the atoms that is furthest from the defect.", "bonds_and_near_distances_that_change_most_Å_from_0_to_-1": ["O1–O3 3.57 → 3.86", "O3–O4 2.65 → 2.75", "O1–Pd1 1.888 → 1.955", "O3–Pd1 1.895 → 1.947", "O2–Pd1 1.889 → 1.939", "O3–Si1 1.634 → 1.589", "O4–Pd1 1.897 → 1.936", "Si2–O1 1.631 → 1.592"], "columns": "atom | place at x = 0, in Å from the defect's middle | move to x = 1, in Å | moments at x = 0 and 1, in μB | Bader charges likewise", "nearest_atoms": ["Pd1 | 0.00 0.00 0.00 | -0.15 0.14 0.01 | 0.88 0.59 | 1.50 1.33", "O1 | -0.94 -0.82 1.41 | 0.04 -0.07 0.07 | 0.25 0.01 | -1.23 -1.40", "O2 | -0.26 -1.28 -1.36 | -0.07 -0.02 0.09 | 0.25 0.16 | -1.23 -1.33", "O3 | -0.01 1.56 -1.07 | 0.13 -0.07 -0.30 | 0.25 0.00 | -1.20 -1.38", "O4 | 1.40 0.77 1.02 | 0.02 0.01 -0.07 | 0.25 0.18 | -1.19 -1.32", "Si1 | -1.33 2.05 -1.91 | 0.08 -0.02 -0.07 | 0.01 0.00 | 3.33 3.32", "Si2 | -2.43 -0.35 1.89 | 0.07 -0.06 0.03 | 0.01 0.00 | 3.33 3.33", "O5 | -0.70 2.73 -3.22 | -0.14 0.08 -0.11 | 0.01 0.00 | -1.66 -1.67"]}, "curves_in_HSE06": {"columns": "x | Q in u½Å | the cell's energy in eV above its own minimum, of Pd_Si(0) | of Pd_Si(-1). Brackets mark a point that the curve leaves out, as one charge's electrons are changing their state there or before it, and a dash one that wasn't obtained.", "points": ["-2.09 | -7.32 | 2.620 | –", "-1.53 | -5.37 | 1.406 | –", "-0.98 | -3.42 | 0.583 | –", "-0.44 | -1.55 | 0.126 | (1.272)", "0.00 | 0.00 | 0.000 | 0.824", "0.25 | 0.87 | 0.044 | 0.489", "0.50 | 1.75 | 0.182 | 0.228", "0.75 | 2.62 | 0.420 | 0.059", "1.00 | 3.50 | 0.761 | 0.000", "1.39 | 4.85 | (1.462) | 0.153", "1.76 | 6.17 | (2.335) | 0.606", "2.16 | 7.54 | – | 1.397", "2.58 | 9.01 | – | 2.589"]}, "host_crystal": {"primitive_cell_Å": ["4.9192 0.0000 0.0000", "-2.4596 4.2602 0.0000", "0.0000 0.0000 5.4160"], "supercell_matrix": [[-2, 1, 0], [-2, -3, 0], [2, 1, 2]], "nearest_image_Å": 13, "means_over_directions_in_r²SCAN": {"optical_permittivity": 2.4, "static_permittivity": 4.5, "mean_longitudinal_optical_phonon_meV": 124}, "masses_of_one_band_and_valley_in_HSE06": {"electron": {"density_of_states": 0.49, "harmonic_mean": 0.49}, "hole": {"density_of_states": 4.2, "harmonic_mean": 3.0}}}, "notes_on_the_results": {"notes_with_values_in_HSE06_unless_they_name_another_method": ["In the search for starts Pd_Si(0) had another spin within 0.1 eV, so its spin is undecided.", "This Pd_Si(-1) lies 0.11 eV above the lowest that was found at that charge, and so is metastable. The level between the two charges' lowest states is at 2.82 eV from the valence band's edge.", "A level that involves a strongly relaxed state can depend on the cell. "]}, "run_times": ["HSE06 relaxation and search for lower electronic states in our DFT code, 3 runs (144 atoms): 21 to 28 s each on one H200.", "HSE06 relaxation and search for lower electronic states in our DFT code (144 atoms): 29 s on one H100.", "HSE06 in our DFT code: both charges' relaxations, the points of both curves, and the searches for lower electronic states (144 atoms): 175 s on one H200.", "HSE06 relaxation of the perfect supercell, and band edges in the primitive cell, in our DFT code (144 atoms): 15 s on one H200.", "HSE06 electron–phonon couplings with the band edges in our DFT code (144 atoms): 130 s on one H200.", "DD-r²SCAN in our DFT code: both charges' relaxations, the points of both curves, and the searches for lower electronic states (144 atoms): 279 s on one H200.", "DD-r²SCAN relaxation of the perfect supercell, and band edges in the primitive cell, in our DFT code (144 atoms): 14 s on one H200.", "HISS in our DFT code: both charges' relaxations, the points of both curves, and the searches for lower electronic states (144 atoms): 223 s on one H200.", "HISS relaxation of the perfect supercell, and band edges in the primitive cell, in our DFT code (144 atoms): 24 s on one H200.", "r²SCAN in our DFT code: both charges' relaxations, the points of both curves, and the searches for lower electronic states (144 atoms): 501 s on 32 vCPUs (AMD EPYC).", "r²SCAN relaxation of the perfect supercell, and band edges in the primitive cell, in our DFT code (144 atoms): 10 s on 32 vCPUs (AMD EPYC)."]}